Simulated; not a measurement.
{"material": "amorphous Zr₇₉Si₂₁", "family": "amorphous metals", "design": {"base": "Zr", "second": "Si", "second_percent": 21, "third": null, "third_percent": 0, "fourth": null, "fourth_percent": 0}, "nominal_atomic_percent": {"Si": 21.0, "Zr": 79.0}, "method": "One cell of this glass, which learned potentials quenched from the melt and DFT then relaxed. One cell's values scatter about the glass's. So fast a quench leaves more disorder than a real glass has, and the composition may really crystallise or unmix. VASP then calculated the cells in r²SCAN at one k-point, without spin. A cell counts as relaxed if no force is over 0.15 eV/Å. For the moduli, our DFT code relaxed the atoms of this cell further, to a tolerance of 0.01 eV/Å, in r²SCAN at one k-point, at VASP's volume and with spin treated as in VASP. No atom moved by more than 0.05 Å. Our DFT code then relaxed the atoms again under each of six strains, at ±1%. A cell gives no moduli if an atom then moves by over 0.15 Å. One k-point is coarse for a metal, so a finer mesh could move the moduli either way. The moduli are Voigt's averages, an upper bound. Neighbours are counted within the mean of their solid-angle shells, and their means are over the atoms. The mean bond length averages each kind of bond's median. The formation energy is from the elements' crystals and molecules, whose runs had their own cutoff and k-meshes, with no correction.", "check_against_measurements": {"summary": "Against measurements on amorphous metals, this method's mean error, and its root-mean-square error in a change, were: density 3% high and 9% (31 cases); Young's modulus 9% low and 17% (58 cases, and 2 with no value). Over amorphous materials of all sorts, they were 1% high and 2% for 50 bond lengths, and 1% high and 13% for 53 coordination numbers. No formation energy or thermal conductivity was compared. Magnetisations were compared almost only for alloys rich in Fe, Co and Ni. The spins start parallel, so a dilute alloy can keep a moment here and really be no ferromagnet, as Co₄₅Y₅₅ did, with 0.12 T. Moduli for which DFT relaxed the atoms under strain, as here, weren't compared with measurements. In those that were, a learned potential proposed how the atoms shift, which relaxes them less fully, and so gives stiffer values. So this record's method is probably further below measured moduli, on average, than that comparison shows.", "properties": {"density": {"bar": "missed, with an error in a change of 9%, against a bar of 5.5% and 80% for predicting no change", "least_change_taken_as_resolved": "10%"}, "Young's modulus": {"bar": "unchecked", "least_change_taken_as_resolved": "22%"}}}, "known_limit": "The mean bond length averages each kind of bond's median length, by their numbers. So it isn't a true mean, and can't show a tail of long bonds.", "atoms_in_the_cell": {"Si": 21, "Zr": 79}, "density_g_per_cm3": 6.118, "youngs_modulus_gpa": 91.756, "mean_coordination": 12.08, "mean_bond_length_angstrom": 3.115, "formation_energy_ev_per_atom": -0.342, "bulk_modulus_gpa": 105.194, "shear_modulus_gpa": 33.868, "failures": [], "structure_from_the_learned_potential": {"cubic_cell_side_angstrom": 12.842, "positions_angstrom": {"Si": [[12.439, 8.11, 5.072], [10.624, 0.04, 5.246], [3.355, 5.803, 4.992], [4.073, 3.816, 11.453], [3.05, 8.252, 9.838], [8.255, 7.463, 5.257], [5.217, 9.712, 0.997], [1.804, 0.819, 12.76], [7.605, 0.464, 9.374], [6.272, 4.683, 8.41], [4.792, 9.584, 4.986], [0.774, 12.46, 7.839], [6.955, 1.876, 0.786], [12.582, 3.859, 4.252], [8.804, 5.53, 0.444], [7.61, 8.12, 10.931], [1.768, 8.473, 2.152], [10.012, 5.368, 8.751], [9.536, 10.07, 2.03], [12.06, 3.584, 0.02], [9.696, 9.772, 7.647]], "Zr": [[8.063, 5.391, 10.655], [2.417, 8.307, 5.225], [6.415, 7.367, 0.403], [5.86, 12.311, 1.977], [0.886, 2.592, 8.3], [5.75, 12.241, 5.356], [1.176, 3.07, 1.984], [8.262, 10.588, 9.795], [0.405, 0.2, 10.535], [5.621, 7.07, 5.904], [8.22, 4.962, 6.417], [9.974, 9.514, 4.688], [10.848, 10.818, 12.374], [3.181, 0.909, 7.394], [0.693, 10.426, 3.874], [3.72, 3.663, 8.746], [1.552, 0.163, 2.503], [6.258, 4.432, 0.489], [9.011, 0.118, 1.13], [0.353, 8.633, 11.053], [8.39, 12.1, 3.851], [4.3, 7.489, 2.831], [3.314, 5.338, 0.699], [4.045, 3.963, 3.054], [2.638, 11.299, 5.975], [9.255, 2.969, 12.491], [11.716, 10.737, 9.308], [6.401, 2.726, 10.65], [7.204, 9.815, 6.466], [11.902, 0.937, 0.313], [5.39, 11.926, 8.622], [2.422, 10.9, 9.535], [11.237, 3.731, 6.737], [10.656, 7.286, 6.93], [10.278, 8.004, 9.785], [2.178, 3.381, 5.527], [2.173, 5.914, 10.704], [11.12, 0.775, 7.919], [12.754, 5.62, 8.926], [8.901, 7.342, 2.469], [3.623, 1.07, 10.478], [0.928, 8.46, 7.929], [5.21, 3.908, 5.788], [7.7, 10.213, 0.08], [6.896, 9.364, 3.266], [6.689, 5.701, 3.588], [3.635, 11.646, 12.576], [6.188, 1.855, 7.506], [11.201, 5.144, 1.899], [3.693, 1.106, 4.172], [0.599, 6.336, 0.382], [5.143, 6.334, 10.457], [3.14, 8.397, 12.61], [11.823, 8.399, 2.225], [0.611, 5.815, 6.19], [1.421, 3.144, 11.476], [6.497, 12.692, 11.756], [4.181, 1.907, 0.697], [8.813, 2.821, 8.689], [0.86, 10.754, 0.581], [11.479, 11.874, 2.803], [9.902, 7.994, 12.672], [12.035, 10.784, 6.363], [7.587, 7.42, 8.28], [5.35, 9.666, 10.809], [10.554, 5.856, 4.458], [8.565, 3.723, 2.631], [11.09, 5.605, 11.433], [1.216, 6.017, 3.28], [8.807, 2.113, 5.578], [4.436, 9.205, 7.711], [11.43, 2.924, 10.142], [8.574, 12.276, 7.054], [9.87, 0.338, 10.83], [6.479, 1.947, 3.591], [0.329, 0.983, 5.36], [3.448, 10.572, 2.822], [3.287, 6.293, 7.736], [10.909, 2.01, 3.114]]}}, "structure_relaxed_by_dft": {"cubic_cell_side_angstrom": 12.839, "positions_angstrom": {"Si": [[12.404, 8.112, 5.087], [10.648, 12.706, 5.224], [3.305, 5.869, 5.0], [4.033, 3.756, 11.455], [3.075, 8.228, 9.861], [8.313, 7.502, 5.285], [5.242, 9.689, 1.02], [1.814, 0.768, 12.713], [7.522, 0.465, 9.342], [6.259, 4.645, 8.465], [4.773, 9.652, 4.945], [0.773, 12.484, 7.797], [6.928, 1.844, 0.842], [12.613, 3.847, 4.288], [8.734, 5.549, 0.533], [7.597, 8.092, 10.912], [1.769, 8.502, 2.136], [10.081, 5.294, 8.767], [9.555, 10.1, 2.052], [11.946, 3.492, 0.161], [9.649, 9.732, 7.63]], "Zr": [[8.082, 5.364, 10.655], [2.377, 8.373, 5.176], [6.474, 7.361, 0.411], [5.873, 12.308, 1.983], [0.851, 2.552, 8.334], [5.735, 12.274, 5.313], [1.2, 3.053, 2.057], [8.186, 10.585, 9.765], [0.413, 0.198, 10.498], [5.623, 7.174, 5.651], [8.211, 4.944, 6.402], [9.994, 9.614, 4.706], [10.765, 10.839, 12.308], [3.186, 0.96, 7.398], [0.665, 10.496, 3.86], [3.604, 3.708, 8.731], [1.562, 0.198, 2.5], [6.205, 4.406, 0.469], [9.018, 0.136, 1.124], [0.296, 8.561, 11.065], [8.358, 12.163, 3.851], [4.386, 7.449, 2.802], [3.267, 5.273, 0.75], [4.041, 3.998, 3.055], [2.629, 11.342, 5.924], [9.202, 2.971, 12.499], [11.569, 10.803, 9.34], [6.396, 2.697, 10.671], [7.168, 9.863, 6.439], [11.932, 0.825, 0.23], [5.35, 11.921, 8.535], [2.429, 10.889, 9.466], [11.283, 3.738, 6.741], [10.663, 7.261, 6.973], [10.213, 8.001, 9.777], [2.187, 3.414, 5.631], [2.184, 5.911, 10.748], [11.154, 0.8, 7.868], [12.822, 5.553, 8.959], [8.98, 7.423, 2.529], [3.633, 1.047, 10.451], [0.96, 8.375, 8.008], [5.193, 4.048, 5.813], [7.726, 10.218, 0.068], [6.94, 9.408, 3.241], [6.881, 5.632, 3.474], [3.636, 11.563, 12.572], [6.166, 1.878, 7.464], [11.141, 5.203, 1.955], [3.68, 1.202, 4.202], [0.585, 6.307, 0.409], [5.165, 6.298, 10.592], [3.24, 8.32, 12.627], [11.84, 8.422, 2.247], [0.706, 5.876, 6.233], [1.339, 3.159, 11.539], [6.477, 12.696, 11.774], [4.171, 1.865, 0.696], [8.792, 2.804, 8.628], [0.783, 10.818, 0.536], [11.508, 11.901, 2.733], [9.927, 7.99, 12.637], [12.114, 10.688, 6.462], [7.399, 7.432, 8.245], [5.34, 9.668, 10.79], [10.574, 5.78, 4.516], [8.583, 3.536, 2.592], [11.105, 5.582, 11.48], [1.209, 6.025, 3.275], [8.892, 2.095, 5.56], [4.479, 9.191, 7.687], [11.422, 2.942, 10.15], [8.617, 12.293, 7.051], [9.818, 0.368, 10.735], [6.435, 1.988, 3.683], [0.316, 0.963, 5.341], [3.41, 10.593, 2.775], [3.526, 6.308, 7.744], [10.965, 2.021, 2.997]]}}, "run_times": ["tight r²SCAN relaxation in our DFT code, 6 runs (100 atoms): 31 to 43 s each on 16 vCPUs (AMD EPYC, Intel Xeon).", "r²SCAN relaxations in our DFT code at a strain of each sign, 24 runs (100 atoms): 46 to 126 s each on 16 vCPUs (AMD EPYC, Intel Xeon)."]}